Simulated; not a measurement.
{"formula": "Y2CrPt3Ge4", "space_group": "P-4m2", "property": "plasma frequency and Fermi velocity", "method": {"name": "r²SCAN", "program": "The DFT code and BoltzTraP2 26.3.1", "known_error": "In our tests on 28 metals, its plasma frequencies missed the measured ones by 13% in the median and were mostly too high, most of all in the magnets Fe and FeSn, at 1.7 and 2.6 times the measured."}, "notes": ["BoltzTraP2 interpolated the bands from 390 irreducible k-points. The sums over the Fermi surface are at 300 K, without spin–orbit coupling. The plasma frequency is Drude's, unscreened. All electrons are taken to have one mean free path λ, which isn't calculated. Correlations that make electrons heavier are left out.", "These are the figures of the magnetic order that is given, and can change much with that order.", "The remaining notes are on the crystal's structure and ground state.", "r²SCAN can give a metal moments that are too large, or that the real one lacks, and can choose the wrong order."], "structure": {"cell": {"a": 4.105, "c": 10.85}, "sites": [["Y", "2g", 0, 0.5, 0.2447], ["Cr", "1a", 0, 0, 0], ["Pt", "1b", 0.5, 0.5, 0], ["Pt", "2g", 0, 0.5, 0.6356], ["Ge", "1c", 0.5, 0.5, 0.5], ["Ge", "1d", 0, 0, 0.5], ["Ge", "2g", 0, 0.5, 0.8611]], "relaxed_in": "r²SCAN", "starting_structure": "a calculated one from the Alexandria database"}, "values": {"plasma_frequency_eV": 3.48, "rms_fermi_velocity_1e5_m_per_s": 5.16, "resistivity_times_mean_free_path_1e-16_ohm_m2": 22.6, "lowest_plasma_frequency_eV": 1.59, "highest_plasma_frequency_eV": 4.11, "resistivity_times_mean_free_path_along_best_axis_1e-16_ohm_m2": 16.4, "resistivity_times_mean_free_path_along_worst_axis_1e-16_ohm_m2": 93.9}, "ground_state": {"method": "r²SCAN", "program": "dft", "energy_above_hull_meV_per_atom": 0, "magnetic_order": "antiferromagnetic"}, "notes_on_the_results": {"notes": ["The plasma frequency is 4.11 eV in the ab plane and 1.59 along c, with a root mean square of 3.48. On their own k-mesh, these sums have 0.32 states per eV and atom at the Fermi level.", "The resistivity times λ is 16.4 × 10⁻¹⁶ Ω m² in the ab plane and 93.9 along c, with a harmonic mean of 22.6."]}, "run_times": {"this_property": ["r²SCAN single point with band energies, 7 runs (20 atoms, 288 k-points, spin-polarised): from 48 s (bands at 40 k-points) to 3.4 min (bands at 320 k-points) on 16 vCPUs (AMD EPYC), summing to 16 min.", "BoltzTraP2, band interpolation and Boltzmann transport, 4 runs (20 atoms, 18 bands): from 4 s (77 irreducible k-points) to 6 s (390 irreducible k-points) on 4 vCPUs (AMD EPYC), summing to 22 s.", "Together these used 4.4 vCPU-hours."]}}